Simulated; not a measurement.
{"formula": "Ba2Pd6SiAs", "space_group": "R-3m", "property": "plasma frequency and Fermi velocity", "method": {"name": "r²SCAN", "program": "The DFT code and BoltzTraP2 26.3.1", "known_error": "In our tests on 28 metals, its plasma frequencies missed the measured ones by 13% in the median and were mostly too high, most of all in the magnets Fe and FeSn, at 1.7 and 2.6 times the measured."}, "notes": ["BoltzTraP2 interpolated the bands from 111 irreducible k-points. The sums over the Fermi surface are at 300 K, without spin–orbit coupling. The plasma frequency is Drude's, unscreened. All electrons are taken to have one mean free path λ, which isn't calculated. Correlations that make electrons heavier are left out."], "structure": {"cell": {"a": 6.712, "c": 16.411}, "sites": [["Ba", "6c", 0, 0, 0.2845], ["Pd", "18h", 0.136, 0.864, 0.1113], ["Si", "3a", 0, 0, 0], ["As", "3b", 0, 0, 0.5]], "relaxed_in": "r²SCAN", "starting_structure": "a calculated one from the Alexandria database"}, "values": {"plasma_frequency_eV": 3.02, "rms_fermi_velocity_1e5_m_per_s": 4.25, "resistivity_times_mean_free_path_1e-16_ohm_m2": 25.0, "lowest_plasma_frequency_eV": 2.48, "highest_plasma_frequency_eV": 3.26, "resistivity_times_mean_free_path_along_best_axis_1e-16_ohm_m2": 22.5, "resistivity_times_mean_free_path_along_worst_axis_1e-16_ohm_m2": 32.0}, "ground_state": {"method": "r²SCAN", "program": "dft", "energy_above_hull_meV_per_atom": 22, "magnetic_order": "none"}, "notes_on_the_results": {"notes": ["The plasma frequency is 3.26 eV in the ab plane and 2.48 along c, with a root mean square of 3.02. On their own k-mesh, these sums have 0.41 states per eV and atom at the Fermi level.", "The resistivity times λ is 22.5 × 10⁻¹⁶ Ω m² in the ab plane and 32.0 along c, with a harmonic mean of 25.0."]}, "run_times": {"this_property": ["r²SCAN single point with band energies (10 atoms, 6×6×6 k-mesh, bands at 44 k-points): 24 s on 4 vCPUs (AMD EPYC).", "r²SCAN single point with band energies, 2 runs (10 atoms, 6×6×6 k-mesh): 11 s (bands at 111 k-points) and 27 s (bands at 320 k-points) on 16 vCPUs (AMD EPYC).", "BoltzTraP2, band interpolation and Boltzmann transport, 2 runs (10 atoms, 4 bands): 2 s (44 irreducible k-points) and 2 s (111 irreducible k-points) on 4 vCPUs (AMD EPYC).", "Together these used 12 vCPU-minutes."]}}